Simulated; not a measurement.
{"series": "Core levels after adsorption of NHx on bare NiSi(010), in the setting Pnma, whose b is the shortest axis", "what_changes": "the number of H", "about": "These values are gathered from the members' own records, and the series may have further members that aren't given here. A pair of members is compared in the methods that have both. The methods disagree on it if two put it in opposite orders, each by more than any stated margin, and it's otherwise too close to tell if one is within that margin. Signs are counted likewise. A percentage is null where the mean size is within the margin. Agreement between methods doesn't show that they're right.", "quantities": [{"quantity": "N 1s binding energy from the Fermi level, in eV", "methods_and_checks": ["Plane-wave PAW DFT in VASP 6.6.1, as the difference of total energies with and without a core hole, corrected on a surface for the hole's periodic images. Each functional takes the same structure, which r²SCAN+rVV10 in our DFT code relaxed, mostly from a learned potential's proposal. Each element's binding energies are tied to one measured line, so the functionals' agreement on their size shows little, and it's their changes between members that test them. The runs have a frozen core, and on our test molecules r²SCAN's 2p shifts of Al, Si, P and S were on average 6 to 7% larger than all-electron PySCF's, by up to 0.6 eV, and some metals' were off by as large a share or more. A small shift whose initial- and final-state parts nearly cancel can be off by a larger one. A member with unlike atoms of an element gives the sort that its note names. Unless the quantity names an element, that atom can be of another element from one member to the next, as the one that binds comes first. Outside metals each face has its own zero, its vacuum level, so a change of binding energy between faces includes that of their potentials, and spectra wouldn't show it as it stands. Members can differ in their site and coverage, and their own records have the known errors."], "members": [{"member": "N", "note": "1s of N, bonded to 2 Si and 2 Ni of the surface; its sort is unchecked against measurements", "r²SCAN": 396.6, "RPBE": 396.67, "PBEsol": 396.88}, {"member": "NH2", "note": "1s of N in NH2, bonded to 2 H, and to Si of the surface; its sort is unchecked against measurements", "r²SCAN": 397.89, "RPBE": 397.91, "PBEsol": 397.95}, {"member": "NH3", "note": "1s of N in NH3, bonded to 3 H, and to Si of the surface; its sort is unchecked against measurements", "r²SCAN": 401.23, "RPBE": 401.13, "PBEsol": 401.09}], "agreement": {"margin": 0.1, "all methods": {"on_each_member's_sign": {"agree": 3, "disagree": 0}, "on_each_pair's_order": {"agree": 3, "disagree": 0}}, "RPBE against r²SCAN": {"on_each_member's_sign": {"agree": 3, "disagree": 0}, "on_each_pair's_order": {"agree": 3, "disagree": 0}, "mean_difference": -0.00333, "mean_absolute_difference_as_percent_of_the_mean_size": 0.0, "mean_absolute_difference_in_changes_between_members_as_percent_of_their_mean_size": 3.7}, "PBEsol against r²SCAN": {"on_each_member's_sign": {"agree": 3, "disagree": 0}, "on_each_pair's_order": {"agree": 3, "disagree": 0}, "mean_difference": 0.0667, "mean_absolute_difference_as_percent_of_the_mean_size": 0.0, "mean_absolute_difference_in_changes_between_members_as_percent_of_their_mean_size": 9.1}}}, {"quantity": "shift from the substrate's own line, of a surface atom that the species has changed, in eV", "methods_and_checks": ["Plane-wave PAW DFT in VASP 6.6.1, as the difference of total energies with and without a core hole, corrected on a surface for the hole's periodic images. Each functional takes the same structure, which r²SCAN+rVV10 in our DFT code relaxed, mostly from a learned potential's proposal. Each element's binding energies are tied to one measured line, so the functionals' agreement on their size shows little, and it's their changes between members that test them. The runs have a frozen core, and on our test molecules r²SCAN's 2p shifts of Al, Si, P and S were on average 6 to 7% larger than all-electron PySCF's, by up to 0.6 eV, and some metals' were off by as large a share or more. A small shift whose initial- and final-state parts nearly cancel can be off by a larger one. A member with unlike atoms of an element gives the sort that its note names. Unless the quantity names an element, that atom can be of another element from one member to the next, as the one that binds comes first. Outside metals each face has its own zero, its vacuum level, so a change of binding energy between faces includes that of their potentials, and spectra wouldn't show it as it stands. Members can differ in their site and coverage, and their own records have the known errors."], "members": [{"member": "N", "note": "2p3/2 of surface Ni bonded to 4 Si, and to N of the species; its sort is unchecked against measurements", "r²SCAN": -1.02, "RPBE": -0.97, "PBEsol": -0.95}, {"member": "NH2", "note": "2p3/2 of surface Si bonded to 4 Ni and Si, and to N of the species; its sort is unchecked against measurements", "r²SCAN": 0.05, "RPBE": 0.01, "PBEsol": 0.02}, {"member": "NH3", "note": "2p3/2 of surface Si bonded to 4 Ni and Si, and to N of the species; its sort is unchecked against measurements", "r²SCAN": 0.34, "RPBE": 0.29, "PBEsol": 0.3}], "agreement": {"margin": 0.1, "all methods": {"on_each_member's_sign": {"agree": 2, "disagree": 0, "too_close_to_tell": 1}, "on_each_pair's_order": {"agree": 3, "disagree": 0}}, "RPBE against r²SCAN": {"on_each_member's_sign": {"agree": 2, "disagree": 0, "too_close_to_tell": 1}, "on_each_pair's_order": {"agree": 3, "disagree": 0}, "mean_difference": -0.0133, "mean_absolute_difference_as_percent_of_the_mean_size": 9.9, "mean_absolute_difference_in_changes_between_members_as_percent_of_their_mean_size": 7.4}, "PBEsol against r²SCAN": {"on_each_member's_sign": {"agree": 2, "disagree": 0, "too_close_to_tell": 1}, "on_each_pair's_order": {"agree": 3, "disagree": 0}, "mean_difference": 0.0, "mean_absolute_difference_as_percent_of_the_mean_size": 9.9, "mean_absolute_difference_in_changes_between_members_as_percent_of_their_mean_size": 8.1}}}]}